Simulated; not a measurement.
{"material": "amorphous Sb₂₅As₁₂Se₅₁S₁₂", "family": "selector and phase-change alloys", "design": {"base": "Se", "second": "Sb", "second_percent": 25, "third": "As", "third_percent": 12, "fourth": "S", "fourth_percent": 12}, "nominal_atomic_percent": {"As": 12.0, "S": 12.0, "Sb": 25.0, "Se": 51.0}, "method": "A learned potential (a NEP) made 4 melts of about 100 atoms at 1400 K. The DFT code then cooled them on r²SCAN+rVV10's own forces, from 1200 to 300 K at 14 K/ps under 0.3 GPa, at Γ, with large-core PAW datasets, a cutoff of 300 eV, a smearing of 0.15 eV, steps of 7 fs and a loose convergence of the electrons. It then relaxed the atoms and the volume at 0 K, with its usual datasets. The load was chosen to bring six trial glasses near their measured densities when a learned potential cooled them. So fast a quench leaves more disorder than a real glass has, and the composition may really crystallise or unmix. The DFT code calculated the cells in r²SCAN+rVV10 at Γ, without spin. A cell counts as relaxed if no force is over 0.15 eV/Å. A learned potential proposes how the ions follow a strain or a field, and directions in which it slides are pinned. That can leave one cell's modulus a fifth too high. The moduli are Voigt's averages, an upper bound. Neighbours are counted within 0.4 Å of the sum of their covalent radii but not across four-membered rings, and their means are over the atoms. The mean bond length averages each kind of bond's median. The formation energy is from the elements' crystals, in the same build and at the same cutoff but on their own k-meshes, with no correction. The electrons' responses are plain r²SCAN's. ε∞ and the Born charges are by perturbation theory, on a shifted 2×2×2 mesh. The spectrum is the DFT code's, of independent electrons on a 2×2×2 mesh, with the empty bands raised by HSE06's shift. Tauc's line is fitted where α is 100,000 to 400,000 per cm. The index is at 1550 nm, from that spectrum alone. The index leaves out the defects' absorption, below the Tauc gap or under 0.25 eV in r²SCAN. From that cut up to the foot of the range of Tauc's fit, or to 0.2 eV above the cut if that is higher, ε₂ is capped by a curve of Tauc's form, (1 − cut/E)², which is scaled to meet the spectrum there, so that ε₂ falls to zero with no step. That shape is a choice. The index's standard error holds the cut and the cap still. A nearly gapless cell's index can be a fifth from the others'. In plain r²SCAN the mean gap of the cells is 1.14 eV at Γ, but 1.07 eV on the spectrum's mesh, so a gap at Γ can overstate a cell's band gap.", "check_against_measurements": "None of these values has been checked against measurements.", "density_g_per_cm3": {"mean": 4.625, "standard_error": 0.037, "cells": 4}, "youngs_modulus_gpa": null, "refractive_index": {"mean": 2.956, "standard_error": 0.044, "cells": 4}, "static_dielectric_constant": {"mean": 17.709, "standard_error": 0.746, "cells": 4}, "tauc_gap_ev": {"mean": 1.531, "standard_error": 0.064, "cells": 4}, "mean_coordination": {"mean": 2.43, "standard_error": 0.014, "cells": 4}, "mean_bond_length_angstrom": {"mean": 2.523, "standard_error": 0.006, "cells": 4}, "formation_energy_ev_per_atom": {"mean": -0.122, "standard_error": 0.002, "cells": 4}, "reuss_lower_bound_on_youngs_modulus_gpa": null, "neighbours": {"As": {"As": {"number": 0.208, "median_distance_angstrom": 2.522}, "S": {"number": 0.646, "median_distance_angstrom": 2.257}, "Sb": {"number": 0.062, "median_distance_angstrom": 2.746}, "Se": {"number": 2.083, "median_distance_angstrom": 2.422}}, "S": {"As": {"number": 0.646, "median_distance_angstrom": 2.257}, "Sb": {"number": 1.271, "median_distance_angstrom": 2.493}, "Se": {"number": 0.104, "median_distance_angstrom": 2.21}}, "Sb": {"As": {"number": 0.03, "median_distance_angstrom": 2.746}, "S": {"number": 0.61, "median_distance_angstrom": 2.493}, "Se": {"number": 2.48, "median_distance_angstrom": 2.629}}, "Se": {"As": {"number": 0.49, "median_distance_angstrom": 2.422}, "S": {"number": 0.025, "median_distance_angstrom": 2.21}, "Sb": {"number": 1.216, "median_distance_angstrom": 2.629}, "Se": {"number": 0.324, "median_distance_angstrom": 2.369}}}, "spectrum": {"note": "Near and below the gap it includes the defect states that so fast a quench leaves. There one cell's transition can dominate, and so coarse a mesh can exaggerate it.", "photon_energy_ev": [0.5, 1.0, 1.5, 2.0, 2.5, 3.0, 3.5, 4.0, 4.5], "epsilon_2": [0.0, 0.002, 0.131, 1.925, 6.072, 9.274, 11.203, 11.624, 10.945]}, "each_cells_hse06_gap_between_levels_at_gamma_ev": [1.206, 1.596, 1.647, 1.805], "hse06_shift_of_the_spectrum_ev": 0.442, "each_cells_refractive_index": [3.009, 2.975, 3.014, 2.823], "notes_on_the_results": {"why_null": "Values of youngs_modulus_gpa and reuss_lower_bound_on_youngs_modulus_gpa that aren't known to be sound are left out.", "remarks": ["HSE06's highest filled and lowest empty levels at Γ may be a defect's.", "HSE06's shift is how much further apart it puts the six levels on each side of the gap, on average, than r²SCAN does.", "Tauc's line is fitted to the cells' mean r²SCAN spectrum of independent electrons, raised by HSE06's shift, where α is 100,000 to 400,000 cm⁻¹.", "The cells that have a spectrum have a mean density of 4.625 g/cm³.", "The index depends on the place and the shape of its cut. With a linear ramp from 0.2 eV below the cut to 0.2 eV above it, in place of the cap, it would be 2.958."]}, "run_times": ["melt and quench on a learned NEP in LAMMPS, and an anneal on PET-MAD-S 1.6, of which only 4 hot melts are used here, 6 runs (98 to 102 atoms): 731 to 1,021 s each on 4 vCPUs (AMD EPYC, Intel Xeon).", "r²SCAN+rVV10 dynamics in the DFT code, for one of a quench's four stages, 16 runs (98 to 102 atoms): 275 to 356 s each on one H100.", "r²SCAN+rVV10 relaxation, 4 runs (98 to 102 atoms): 417 to 554 s each on 8 vCPUs (Intel Xeon).", "r²SCAN optical spectrum and HSE06 levels in the DFT code, 4 runs (98 to 102 atoms): 288 to 374 s each on 16 vCPUs (Intel Xeon).", "r²SCAN+rVV10 elastic constants in the DFT code, with the ions' moves proposed by the learned potential PET-MAD-S 1.6, 4 runs (98 to 102 atoms): 147 to 533 s each on 16 vCPUs (AMD EPYC, Intel Xeon).", "r²SCAN response to a field in the DFT code, 4 runs (98 to 102 atoms): 23 to 36 s each on one H100.", "r²SCAN+rVV10 force constants in the DFT code, along moves proposed by the learned potential PET-MAD-S 1.6, 4 runs (98 to 102 atoms): 121 to 262 s each on 16 vCPUs (AMD EPYC, Intel Xeon)."]}